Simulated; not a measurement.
{"material": "amorphous Zr₃₉Te₆₁ oxide", "nominal_atomic_percent": {"O": 66.67, "Te": 20.33, "Zr": 13.0}, "how_its_cells_were_made": "The learned potential PET-MAD-S 1.6 cooled 6 melts of about 100 atoms (starting temperature 3200 to 3900 K) at 71 to 85 K/ps, with its pressure corrected to DFT's, to 45% of their starting temperature, and then to 300 K in a few ps. VASP, in r²SCAN+rVV10 without spin, then relaxed each glass's atoms and volume at 0 K. Springs kept the hot anions from pairing. So fast a quench leaves more disorder than a real glass has, and the composition may really crystallise or unmix.", "cells": 6, "density": {"method": "The volume that VASP's r²SCAN+rVV10 gave after the learned potential's quench.", "known_error": "It was 4% from the measured density (root mean square) in 45 oxide glasses and dense films.", "g_per_cm3": 5.25}, "thermal_conductivity": {"method": "Calculated by the harmonic theory of Allen and Feldman, in r²SCAN+rVV10 without spin, by our plane-wave PAW DFT code. That relaxed each cell's atoms again at its volume, to 0.003 eV/Å, and found its force constants by perturbation theory, at 500 eV and Γ. They were interpolated to 4×4×4 wavevectors, with the long-ranged forces of the Born charges. A mode's diffusivity sums its couplings to the others by the heat flux, and we gave that sum's delta function a Gaussian's standard deviation of 0.97 to 1 meV, which is four spacings of the lower half of the modes. The modes have Bose–Einstein statistics, and the structure is frozen at every temperature. Anharmonicity, the long free paths of sound waves, any electrons' heat and a film's interfaces are left out.", "known_error": "It usually reads low, and it failed its check on films. For about 55 bulk oxide glasses at room temperature, it gave a median 0.8 of the measured value, and 0.65 to 1.1 for eight in ten. About a quarter of those were measured as diffusivities, which we multiplied by our own heat capacities. For 19 oxide and nitride films the median was 0.8 too, but that range was 0.5 to 1.6, and it predicted the changes between one laboratory's films no better than assuming none. In–Zn and In–Ga–Zn oxides read 0.45 to 0.75, and no oxide of Hf or Zr could be checked. Other temperatures are nearly unchecked, and the cold values can be much lower still, as Si₃N₄'s was at 100 K.", "numerical_tests": "In tests on three to fourteen oxide cells each, other k-points, a higher cutoff or HSE06 moved the value at 300 K by under 2%. Twice the atoms moved Al₂O₃'s by 2%, and SiO₂'s by −1 ± 8%. VASP's force constants, with our own sum, agreed within 3% in two cells.", "cautions": ["Some of these results are doubtful; see the notes after them."], "at_300_k_w_per_m_k": 0.574, "its_standard_error_over_the_cells": 0.01, "by_cell_at_300_k_w_per_m_k": {"1": 0.596, "2": 0.568, "3": 0.548, "4": 0.542, "5": 0.615, "6": 0.576}, "thermal_diffusivity_at_300_k_mm2_per_s": 0.275, "by_temperature_w_per_m_k": {"100 K": 0.311, "150 K": 0.412, "200 K": 0.484, "250 K": 0.536, "300 K": 0.574, "400 K": 0.622, "500 K": 0.65, "600 K": 0.666}, "notes_on_the_results": {"cautions": ["In cell 2, some interpolated modes away from Γ are imaginary, and are left out."]}}, "minimum_thermal_conductivity": {"method": "Cahill and Pohl's formula, for comparison, with the speeds of sound from Voigt's averages of VASP's r²SCAN+rVV10 elastic constants. For those a learned potential proposed how the ions follow a strain.", "known_error": "For about 75 oxides and nitrides, the value at 300 K was a median 1.0 times the measured one, and 0.7 to 1.6 for eight in ten. Such cells' Young's moduli average about a fifth under the measured ones, so the speeds are probably a tenth low.", "longitudinal_and_transverse_speeds_km_per_s": [3.66, 2.04], "at_300_k_w_per_m_k": 0.66, "at_high_temperature_w_per_m_k": 0.7}, "thermodynamics": {"method": "Our harmonic sums over the same r²SCAN+rVV10 modes of our DFT code, at constant volume.", "known_error": "They weren't checked against measurements. They leave out anharmonicity, expansion, the glass transition and the configurational entropy.", "heat_capacity_j_per_g_k": {"100 K": 0.183, "150 K": 0.262, "200 K": 0.321, "250 K": 0.365, "300 K": 0.397, "400 K": 0.439, "500 K": 0.462, "600 K": 0.477}, "vibrational_entropy_at_300_k_j_per_k_and_mole_of_atoms": 22.2, "zero_point_energy_mev_per_atom": 64.4}, "vibrations": {"method": "Our sums over the same harmonic r²SCAN+rVV10 modes and Allen–Feldman diffusivities of our DFT code, with the cells pooled. A participation ratio is 1 where all atoms share a mode's energy equally.", "known_error": "They weren't checked against measurements. In four cells of various glasses, VASP's wavenumbers agreed within about 5 cm⁻¹ (root mean square). So small a cell describes the lowest band poorly, and overstates a localised mode's participation ratio.", "columns": ["per cent of the modes", "their mean diffusivity in mm²/s", "per cent of the conductivity at 300 K", "their mean participation ratio at Γ", "per cent of the infrared intensity at Γ, by the Born charges of every cell"], "by_wavenumber_per_cm": {"0 to 50": [3.4, 0.605, 9.8, 0.23, 0.3], "50 to 100": [9.7, 0.372, 16.8, 0.27, 1.1], "100 to 150": [9.5, 0.298, 12.9, 0.35, 2.0], "150 to 200": [9.6, 0.272, 11.6, 0.4, 3.7], "200 to 250": [9.3, 0.256, 10.2, 0.39, 5.2], "250 to 300": [8.4, 0.235, 8.0, 0.38, 8.8], "300 to 350": [7.0, 0.231, 6.2, 0.35, 9.8], "350 to 400": [6.9, 0.212, 5.3, 0.3, 10.0], "400 to 450": [6.3, 0.202, 4.3, 0.25, 10.3], "450 to 500": [5.2, 0.204, 3.3, 0.21, 6.9], "500 to 550": [3.3, 0.183, 1.7, 0.16, 6.6], "550 to 600": [3.5, 0.217, 2.0, 0.17, 9.2], "600 to 650": [4.2, 0.241, 2.3, 0.18, 7.9], "650 to 700": [3.9, 0.241, 2.0, 0.22, 8.1], "700 to 750": [3.8, 0.266, 1.9, 0.21, 4.5], "750 to 800": [3.6, 0.214, 1.3, 0.16, 3.3], "800 to 850": [2.2, 0.131, 0.4, 0.1, 2.2], "850 to 900": [0.3, 0.081, 0.0, 0.04, 0.3]}}, "dielectric_response": {"method": "Perturbation theory in r²SCAN+rVV10 by our DFT code, on a shifted 2×2×2 mesh, with the ions' part from the harmonic modes at Γ. One soft mode can dominate that part in a cell, so these are medians over every cell.", "known_error": "These weren't themselves checked against measurements. In 356 oxide cells both constants were a median 2% above those of a method in VASP, whose static constant erred by about 25% against measured oxides. That one was 1.6 to 1.8 times too high for five of nine films with much La or Zr, and only 0.4 to 0.6 of the four highest measured constants, those of Nb₂O₅, SrTa₂O₆, LaLuO₃ and a bismuth borate.", "electronic_dielectric_constant": 4.35, "static_dielectric_constant": 17.3, "mean_born_charges_e": {"O": -2.24, "Te": 4.04, "Zr": 5.21}}, "run_times": ["r²SCAN+rVV10 relaxation, perturbation theory with a field and Allen–Feldman sums in our DFT code, 6 runs (99 to 102 atoms): 448 to 839 s each on 16 vCPUs (AMD EPYC)."]}